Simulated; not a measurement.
{"material": "Sr(111) on HfC(001) (rock salt structure)", "family": "metal films on conducting carbides and nitrides", "design": {"metal": "Sr(111)", "substrate": "HfC(001)"}, "interface": "Sr(111) on HfC(001) (rock salt structure)", "metal_structure": "fcc", "model": "A clean film on a clean face, at 0 K. It is strained to a common cell with at least six of its atoms to a layer, and never to a smaller one or a multiple of that, even where the two lattices match, so it usually meets the face at many different sites. The work of adhesion is the work to part them, or twice the metal's surface energy if that is less. The contact angle follows from it by the Young–Dupré equation.", "method": "r²SCAN+rVV10 with PAW at 450 eV, in the DFT code. The learned potential PET-MAD searched for the face's reconstruction and the film's placing, and DFT relaxed the lowest that it found, with the ceramic's lower half held and the film's outer layers rigid. There is no dipole correction. Each material's crystal and surface energy, and an insulator's band edges, were calculated once beforehand, and aren't among this design's timed runs.", "check_against_measurements": {"summary": "The work of adhesion was compared with published wetting, mostly read at second hand (Samsonov 1980, Xiao 1996, Nicholas 1998, Frage 2002, and others). Nearly all is of liquid drops, whose works were divided by 0.78, the median ratio of the liquids' measured tensions to the calculated surface energies. Only six pairs on these crystals were scored, too few for a verdict. Changes between Ag, Cu, Co and Ni on TiN were 0.89 J/m² off, against 1.68 for predicting none. The one change of substrate was 2.7 J/m² off, against a single doubtful angle for Co on ZrN, so the least change is supported only for a change of metal. On TiN and TiC, Ag, Cu, Co and Sn came out 0.5 to 1.2 J/m² too high. Pairs that reacted in the laboratory or were disputed were left out, though some are allowed here, such as Co on TiC. The angle was not scored, and the height is unchecked. Those six are all on the rock salt structure. Two that were found later, Cu on Mo₂C and Ag on Ti₂SnC, were missed by 0.1 and 0.2 J/m². The second was calculated to wet fully, so its value is just twice silver's surface energy. The other structures are unchecked, as are films of Sb, Bi and compounds.", "properties": {"work of adhesion": {"bar": "missed, with an error in a change of 1.30 J/m² where at most 0.45 was allowed, on 4 independent changes where 8 were needed", "least_change_taken_as_resolved": "1.5 J/m²"}}}, "work_of_adhesion_J_per_m2": 0.86, "work_to_part_J_per_m2": 1.23, "work_to_part_before_sides_relax_J_per_m2": 1.42, "work_to_part_by_PET_MAD_J_per_m2": 1.17, "given_back_as_sides_relax_J_per_m2": {"film": 0.08, "ceramic": 0.11}, "contact_angle_degrees": 0, "metal_surface_energy_J_per_m2": 0.43, "ceramic_surface_energy_mean_of_both_faces_J_per_m2": 2.18, "first_layer_above_highest_ceramic_atom_angstrom": 2.67, "first_layer_to_nearest_ceramic_atom": {"Sr–C": {"least_angstrom": 2.74, "mean_angstrom": 2.85, "film_atoms": 8, "film_atoms_near_the_least": 8, "near_means_within_angstrom": 0.35}, "Sr–Hf": {"least_angstrom": 3.21, "mean_angstrom": 3.34, "film_atoms": 8, "film_atoms_near_the_least": 8, "near_means_within_angstrom": 0.35}}, "in_the_top_angstrom_of_a_cell_of_the_bare_face": "1 C and 1 Hf", "area_angstrom2": 128.6, "film_principal_strains": [0.0525, -0.0411], "angle_as_laid_between_film_shortest_in_plane_bond_and_face_shortest_repeat_degrees": 5.7, "k_mesh": [4, 2, 1], "structure_relaxed_by_PET_MAD": {"cell_angstrom": [[3.274, 6.548, 0.0], [-16.37, 6.548, 0.0], [0.0, 0.0, 31.299]], "elements": ["C", "C", "C", "C", "C", "C", "C", "C", "C", "C", "C", "C", "Hf", "Hf", "Hf", "Hf", "Hf", "Hf", "Hf", "Hf", "Hf", "Hf", "Hf", "Hf", "C", "C", "C", "C", "C", "C", "C", "C", "C", "C", "C", "C", "Hf", "Hf", "Hf", "Hf", "Hf", "Hf", "Hf", "Hf", "Hf", "Hf", "Hf", "Hf", "C", "C", "C", "C", "C", "C", "C", "C", "C", "C", "C", "C", "Hf", "Hf", "Hf", "Hf", "Hf", "Hf", "Hf", "Hf", "Hf", "Hf", "Hf", "Hf", "C", "C", "C", "C", "C", "C", "C", "C", "C", "C", "C", "C", "Hf", "Hf", "Hf", "Hf", "Hf", "Hf", "Hf", "Hf", "Hf", "Hf", "Hf", "Hf", "Sr", "Sr", "Sr", "Sr", "Sr", "Sr", "Sr", "Sr", "Sr", "Sr", "Sr", "Sr", "Sr", "Sr", "Sr", "Sr", "Sr", "Sr", "Sr", "Sr", "Sr", "Sr", "Sr", "Sr", "Sr", "Sr", "Sr", "Sr", "Sr", "Sr", "Sr", "Sr"], "positions_angstrom": [[-11.459, 8.185, 5.5], [-11.459, 11.459, 5.5], [-8.185, 8.185, 5.5], [-11.459, 4.911, 5.5], [-4.911, 4.911, 5.5], [-4.911, 8.185, 5.5], [-8.185, 4.911, 5.5], [-1.637, 4.911, 5.5], [-1.637, 8.185, 5.5], [-14.734, 8.185, 5.5], [1.637, 4.911, 5.5], [-1.637, 1.636, 5.5], [-13.096, 6.548, 5.581], [-13.096, 9.822, 5.581], [-9.822, 6.548, 5.581], [-9.822, 9.822, 5.581], [-6.548, 3.274, 5.581], [-6.548, 6.548, 5.581], [-6.548, 9.822, 5.581], [-3.274, 3.274, 5.581], [-3.274, 6.548, 5.581], [0.0, 0.0, 5.581], [-0.0, 3.274, 5.581], [-0.0, 6.548, 5.581], [-13.096, 6.548, 7.819], [-13.096, 9.822, 7.819], [-9.822, 6.548, 7.819], [-9.822, 9.822, 7.819], [-6.548, 3.274, 7.819], [-6.548, 6.548, 7.819], [-6.548, 9.822, 7.819], [-3.274, 3.274, 7.819], [-3.274, 6.548, 7.819], [0.0, 0.0, 7.819], [-0.0, 3.274, 7.819], [-0.0, 6.548, 7.819], [-11.459, 8.185, 7.819], [-11.459, 11.459, 7.819], [-8.185, 8.185, 7.819], [-11.459, 4.911, 7.819], [-4.911, 4.911, 7.819], [-4.911, 8.185, 7.819], [-8.185, 4.911, 7.819], [-1.637, 4.911, 7.819], [-1.637, 8.185, 7.819], [-14.733, 8.185, 7.819], [1.637, 4.911, 7.819], [-1.637, 1.637, 7.819], [-11.451, 8.19, 10.153], [-11.453, 11.459, 10.163], [-8.182, 8.19, 10.145], [-11.454, 4.921, 10.144], [-4.915, 4.897, 10.14], [-4.913, 8.173, 10.143], [-8.184, 4.907, 10.132], [-1.64, 4.907, 10.163], [-1.642, 8.175, 10.154], [-14.731, 8.185, 10.164], [1.638, 4.908, 10.169], [-1.637, 1.633, 10.164], [-13.094, 6.558, 10.097], [-13.093, 9.825, 10.106], [-9.812, 6.561, 10.081], [-9.812, 9.832, 10.092], [-6.554, 3.259, 10.08], [-6.551, 6.546, 10.076], [-6.545, 9.824, 10.079], [-3.272, 3.267, 10.098], [-3.277, 6.54, 10.092], [0.003, 0.0, 10.104], [0.002, 3.275, 10.103], [0.001, 6.546, 10.105], [-13.078, 6.566, 12.563], [-13.082, 9.812, 12.58], [-9.794, 6.553, 12.524], [-9.79, 9.843, 12.55], [-6.572, 3.264, 12.519], [-6.562, 6.538, 12.475], [-6.538, 9.829, 12.483], [-3.291, 3.263, 12.556], [-3.304, 6.527, 12.559], [0.006, -0.006, 12.543], [-0.006, 3.281, 12.543], [-0.011, 6.559, 12.574], [-11.414, 8.191, 12.31], [-11.433, 11.452, 12.335], [-8.148, 8.204, 12.317], [-11.418, 4.936, 12.3], [-4.947, 4.889, 12.291], [-4.943, 8.155, 12.309], [-8.18, 4.904, 12.282], [-1.651, 4.914, 12.336], [-1.666, 8.18, 12.317], [-14.728, 8.183, 12.342], [1.642, 4.912, 12.346], [-1.633, 1.638, 12.337], [-9.541, 14.954, 15.244], [-9.318, 10.521, 15.216], [-13.18, 16.689, 15.236], [-12.935, 12.637, 15.24], [-16.821, 18.73, 15.213], [-16.575, 14.284, 15.256], [-22.271, 19.584, 15.184], [-20.207, 16.211, 15.162], [-11.265, 10.778, 18.836], [-7.591, 13.3, 18.836], [-15.304, 12.441, 18.849], [-11.667, 14.874, 18.863], [-19.308, 14.176, 18.84], [-15.677, 16.589, 18.825], [-23.4, 15.82, 18.563], [-19.728, 18.304, 18.779], [-9.874, 13.033, 22.298], [-9.465, 8.941, 22.298], [-13.967, 14.67, 22.298], [-13.558, 10.578, 22.298], [-18.06, 16.308, 22.298], [-17.65, 12.215, 22.298], [-22.152, 17.944, 22.298], [-21.743, 13.852, 22.298], [-8.783, 15.216, 25.8], [-8.374, 11.124, 25.8], [-12.876, 16.853, 25.8], [-12.467, 12.761, 25.8], [-16.968, 18.49, 25.8], [-16.559, 14.398, 25.8], [-21.061, 20.127, 25.8], [-20.652, 16.035, 25.8]]}, "structure_relaxed_by_DFT": {"cell_angstrom": [[3.274, 6.548, 0.0], [-16.37, 6.548, 0.0], [0.0, 0.0, 31.299]], "elements": ["C", "C", "C", "C", "C", "C", "C", "C", "C", "C", "C", "C", "Hf", "Hf", "Hf", "Hf", "Hf", "Hf", "Hf", "Hf", "Hf", "Hf", "Hf", "Hf", "C", "C", "C", "C", "C", "C", "C", "C", "C", "C", "C", "C", "Hf", "Hf", "Hf", "Hf", "Hf", "Hf", "Hf", "Hf", "Hf", "Hf", "Hf", "Hf", "C", "C", "C", "C", "C", "C", "C", "C", "C", "C", "C", "C", "Hf", "Hf", "Hf", "Hf", "Hf", "Hf", "Hf", "Hf", "Hf", "Hf", "Hf", "Hf", "C", "C", "C", "C", "C", "C", "C", "C", "C", "C", "C", "C", "Hf", "Hf", "Hf", "Hf", "Hf", "Hf", "Hf", "Hf", "Hf", "Hf", "Hf", "Hf", "Sr", "Sr", "Sr", "Sr", "Sr", "Sr", "Sr", "Sr", "Sr", "Sr", "Sr", "Sr", "Sr", "Sr", "Sr", "Sr", "Sr", "Sr", "Sr", "Sr", "Sr", "Sr", "Sr", "Sr", "Sr", "Sr", "Sr", "Sr", "Sr", "Sr", "Sr", "Sr"], "positions_angstrom": [[-11.459, 8.185, 5.5], [-11.459, 11.459, 5.5], [-8.185, 8.185, 5.5], [-11.459, 4.911, 5.5], [-4.911, 4.911, 5.5], [-4.911, 8.185, 5.5], [-8.185, 4.911, 5.5], [-1.637, 4.911, 5.5], [-1.637, 8.185, 5.5], [-14.734, 8.185, 5.5], [1.637, 4.911, 5.5], [-1.637, 1.636, 5.5], [-13.096, 6.548, 5.581], [-13.096, 9.822, 5.581], [-9.822, 6.548, 5.581], [-9.822, 9.822, 5.581], [-6.548, 3.274, 5.581], [-6.548, 6.548, 5.581], [-6.548, 9.822, 5.581], [-3.274, 3.274, 5.581], [-3.274, 6.548, 5.581], [0.0, 0.0, 5.581], [0.0, 3.274, 5.581], [0.0, 6.548, 5.581], [-13.096, 6.548, 7.819], [-13.096, 9.822, 7.819], [-9.822, 6.548, 7.819], [-9.822, 9.822, 7.819], [-6.548, 3.274, 7.819], [-6.548, 6.548, 7.819], [-6.548, 9.822, 7.819], [-3.274, 3.274, 7.819], [-3.274, 6.548, 7.819], [0.0, 0.0, 7.819], [0.0, 3.274, 7.819], [0.0, 6.548, 7.819], [-11.459, 8.185, 7.819], [-11.459, 11.459, 7.819], [-8.185, 8.185, 7.819], [-11.459, 4.911, 7.819], [-4.911, 4.911, 7.819], [-4.911, 8.185, 7.819], [-8.185, 4.911, 7.819], [-1.637, 4.911, 7.819], [-1.637, 8.185, 7.819], [-14.733, 8.185, 7.819], [1.637, 4.911, 7.819], [-1.637, 1.637, 7.819], [-11.45, 8.193, 10.149], [-11.454, 11.46, 10.16], [-8.181, 8.195, 10.128], [-11.451, 4.925, 10.132], [-4.919, 4.897, 10.133], [-4.916, 8.173, 10.129], [-8.185, 4.91, 10.12], [-1.644, 4.91, 10.16], [-1.646, 8.176, 10.15], [-14.73, 8.188, 10.161], [1.637, 4.911, 10.165], [-1.641, 1.634, 10.16], [-13.096, 6.558, 10.096], [-13.095, 9.824, 10.104], [-9.815, 6.559, 10.08], [-9.819, 9.834, 10.09], [-6.555, 3.261, 10.081], [-6.552, 6.544, 10.074], [-6.546, 9.825, 10.073], [-3.276, 3.265, 10.095], [-3.278, 6.535, 10.089], [-0.0, -0.003, 10.11], [0.001, 3.276, 10.111], [-0.002, 6.545, 10.105], [-13.072, 6.56, 12.534], [-13.079, 9.815, 12.566], [-9.782, 6.561, 12.507], [-9.776, 9.846, 12.54], [-6.588, 3.256, 12.505], [-6.568, 6.538, 12.463], [-6.534, 9.827, 12.461], [-3.299, 3.261, 12.536], [-3.32, 6.524, 12.549], [0.008, -0.005, 12.526], [-0.01, 3.278, 12.519], [-0.018, 6.554, 12.565], [-11.415, 8.188, 12.328], [-11.437, 11.457, 12.358], [-8.159, 8.21, 12.302], [-11.416, 4.941, 12.297], [-4.954, 4.882, 12.298], [-4.942, 8.158, 12.303], [-8.186, 4.907, 12.292], [-1.658, 4.911, 12.36], [-1.681, 8.182, 12.332], [-14.735, 8.182, 12.363], [1.636, 4.911, 12.369], [-1.635, 1.64, 12.357], [-9.496, 15.132, 15.281], [-9.205, 10.676, 15.216], [-13.213, 16.69, 15.238], [-12.942, 12.718, 15.248], [-16.982, 18.745, 15.242], [-16.668, 14.25, 15.264], [-22.04, 19.775, 15.189], [-20.407, 16.176, 15.187], [-11.23, 10.789, 18.76], [-7.562, 13.303, 18.755], [-15.287, 12.432, 18.77], [-11.663, 14.879, 18.788], [-19.271, 14.161, 18.778], [-15.687, 16.582, 18.738], [-23.371, 15.788, 18.562], [-19.718, 18.286, 18.73], [-9.878, 13.033, 22.219], [-9.469, 8.94, 22.219], [-13.971, 14.67, 22.219], [-13.562, 10.578, 22.219], [-18.063, 16.307, 22.219], [-17.654, 12.214, 22.219], [-22.156, 17.944, 22.219], [-21.747, 13.852, 22.219], [-8.787, 15.216, 25.721], [-8.378, 11.123, 25.721], [-12.88, 16.853, 25.721], [-12.47, 12.76, 25.721], [-16.972, 18.49, 25.721], [-16.563, 14.397, 25.721], [-21.065, 20.127, 25.721], [-20.655, 16.034, 25.721]]}, "work_of_adhesion_is_capped": "The calculated work to part is larger than the metal's own work of cohesion, so the work of adhesion is the latter. The work to part is the interface's, and a margin of under about 0.1 J/m² doesn't settle which would break first.", "run_times": ["search of a film's placings with PET-MAD (128 atoms): 97 s on 16 vCPUs (AMD EPYC).", "r²SCAN+rVV10 relaxation of a slab, 5 runs (32 to 128 atoms): 77 to 659 s each on 16 vCPUs (AMD EPYC, Intel Xeon)."]}